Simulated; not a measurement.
{"step": "Si–H + HF → Si–F + H₂", "site": "a dangling bond on Si, backed by two Si and one O", "place": "0.4 Å into the Si from interface 1, the upper (001) face of Si under HfO₂", "stack": "HfO₂ on Si(001)", "series": ["a molecule that takes the H off one passivated site (at H113, a dangling bond on Si, backed by two Si and one O) in a stack of HfO₂ on Si(001), by the molecule", "the step X–H + HF → X–F + H₂ (X is the site's own atom), at the dangling bonds in a stack of HfO₂ on Si(001)"], "model": "The clean cell has 237 atoms and is 10.9 × 10.9 Å in the plane. It repeats 17 Å of Si and 14 Å of amorphous HfO₂, with no vacuum. The cell is a periodic stack of 17 Å of Si(001), at its own r²SCAN lattice in the plane, and 14 Å of amorphous HfO₂, of about 10.0 g/cm³. The channel's two faces have 24 Si–O and 4 Si–H bonds, and 2 Si–Si between their own atoms. The film has just enough oxygen to close every shell. The learned potentials NEP89 and PET-MAD melted the film and cooled it over about 160 ps, with restraints that kept the faces' chosen bonds, the layers and a small dipole, and kept it from crystallising. It was chosen from several such quenches for a clean gap and a weak field in the channel, in r²SCAN. r²SCAN made and undid 24 defects in it, to let it settle, and relaxed its atoms and its period. A real interface has many local structures, and this is only one model.", "method": "Plane-wave PAW DFT in our DFT code, with waves that fade out about a cutoff of 510 eV and end at 561, the one k-point (¼, ¼, ¼) and 0.01 eV of Gaussian smearing. A model of springs sketched routes for this step, with its possible partners and the sides from which they meet. A learned potential followed those, and proposed 4 routes. The meta-GGA r²SCAN took a single point at each one's top, and relaxed the ends of the lowest 3, with all atoms free in a fixed lattice. It ran a climbing-image nudged elastic band of five inner images on 3 of them, and the one with about the lowest top is given, with a preference for the named bonds and for low ends. The screened hybrid HSE06 then relaxed that route's ends and band again. The values in the double range-separated hybrid HISS are single points on HSE06's structures. The values in r²SCAN+rVV10 and the GGA RPBE are single points on r²SCAN's structures. The periodic images of each stage's fitted dipole are removed by this study's own model of layered dielectrics. Every functional's start, top and end were solved with a search for lower electronic states. This is one step at one site of one model, and another mechanism can be lower. The energies have no vibrations, tunnelling or temperature.", "known_errors": "Against 10 measured activation energies of H₂'s reaction with dangling bonds and of the H's loss, with zero-point terms, HSE06 was 0.35 eV off on average (16% of their size). That missed our marks, but beat predicting no change between like cases. The others' mean misses were: HISS 0.36 eV (17%), r²SCAN 0.39 eV (18%). At the Si and Ge of a channel, its barriers counted from H₂ in the gas were on average 0.33 eV too low (21%), and its energies to free an H atom 0.48 eV too high (18%). Some of the measured barriers count from H₂ dissolved in the oxide, which could move that first error by 0.1 eV (6%) either way. Those are all in Si, SiGe, SiC or SiO₂, and no other material's, passivant's or step's energy was checked. In 162 cases drawn at random, a wider search from another seed found a top over 0.1 eV lower in r²SCAN for 11, by up to 1.05 eV (65% of its barrier). In 124 cases, VASP's r²SCAN barrier on the same structures differed by 0.01 eV on average (0.9%). A site alone was relaxed once from the clean stack's structure, with no search for lower forms. ", "conventions": "The reaction energy is the end's less the start's. Each is this route's own local minimum, with the reactants or the products side by side, and their lowest form can lie well under it. Atoms keep their numbers in the clean stack, but for added ones and the site's own H, which follow those, and z runs across the layers. Each near atom is given in one periodic image, so a bond may cross the cell's edge. An IAO charge is an atom's charge in our DFT code's intrinsic atomic orbitals.", "bonds_in_HSE06": {"broken": ["Si102–H238", "Hf146–F239", "F239–H240"], "formed": ["Si102–F239", "H238–H240"]}, "barrier_eV": {"HSE06": 0.77, "HISS": 0.78, "r²SCAN": 0.65, "r²SCAN+rVV10": 0.63, "RPBE": 0.58}, "reverse_barrier_eV": {"HSE06": 1.77, "HISS": 1.86, "r²SCAN": 1.67, "r²SCAN+rVV10": 1.65, "RPBE": 1.55}, "reaction_energy_eV": {"HSE06": -1.0, "HISS": -1.08, "r²SCAN": -1.03, "r²SCAN+rVV10": -1.02, "RPBE": -0.97}, "eV over the neutral passivated site alone and HF in the gas": {"start": {"HSE06": 0.25, "HISS": 0.24, "r²SCAN": 0.0, "r²SCAN+rVV10": -0.17, "RPBE": 0.59}, "top": {"HSE06": 1.02, "HISS": 1.02, "r²SCAN": 0.65, "r²SCAN+rVV10": 0.46, "RPBE": 1.17}, "end": {"HSE06": -0.75, "HISS": -0.84, "r²SCAN": -1.02, "r²SCAN+rVV10": -1.18, "RPBE": -0.37}}, "eV over the neutral passivated site alone and H₂ in the gas": {"start": {"HSE06": 1.33, "HISS": 1.36, "r²SCAN": 1.29, "r²SCAN+rVV10": 1.17, "RPBE": 1.59}, "top": {"HSE06": 2.1, "HISS": 2.14, "r²SCAN": 1.94, "r²SCAN+rVV10": 1.8, "RPBE": 2.18}, "end": {"HSE06": 0.33, "HISS": 0.28, "r²SCAN": 0.26, "r²SCAN+rVV10": 0.15, "RPBE": 0.63}}, "reaction_energy_between_the_separated_parts_eV": {"HSE06": -1.08, "HISS": -1.12, "r²SCAN": -1.28, "r²SCAN+rVV10": -1.34, "RPBE": -1.0}, "agreement_of_the_functionals": {"spread_of_the_barrier": "0.20 eV, or 26% of HSE06's barrier", "all_give_the_reaction_energy_one_sign": true}, "paths": {"HSE06": {"distance_along_it_angstrom": [0.0, 1.88, 3.29, 5.0, 7.51, 9.96, 10.15], "uncorrected_energy_eV": [0.0, 0.77, 0.43, 0.27, -0.7, -1.0, -1.0], "lengths_angstrom": {"Si102–H238": [1.51, 1.92, 2.31, 2.13, 2.69, 3.01, 2.95], "Si102–F239": [3.01, 2.84, 2.08, 1.66, 1.61, 1.6, 1.6], "Hf146–F239": [2.45, 2.09, 2.51, 3.33, 3.44, 3.31, 3.32], "H238–H240": [1.24, 0.85, 1.32, 0.76, 0.75, 0.75, 0.75], "F239–H240": [0.97, 1.78, 2.09, 2.11, 2.46, 2.76, 2.82]}}, "r²SCAN": {"distance_along_it_angstrom": [0.0, 1.57, 3.13, 5.15, 7.6, 9.58, 10.11], "uncorrected_energy_eV": [0.0, 0.65, 0.29, -0.02, -0.79, -0.99, -1.03], "lengths_angstrom": {"Si102–H238": [1.51, 1.89, 2.31, 2.3, 2.7, 2.95, 2.93], "Si102–F239": [3.0, 2.86, 1.79, 1.64, 1.61, 1.6, 1.6], "Hf146–F239": [2.41, 2.09, 2.99, 3.37, 3.43, 3.3, 3.3], "H238–H240": [1.21, 0.84, 1.27, 0.74, 0.75, 0.74, 0.74], "F239–H240": [0.98, 1.75, 2.12, 2.26, 2.54, 2.7, 2.81]}}}, "hydrogen's_vibrations_in_r²SCAN": {"moving_atoms_with_all_others_held": ["H238", "H240"], "harmonic_modes_per_cm": {"start": [570, 776, 857, 1268, 2015, 2804], "top": ["315i", 468, 830, 1038, 1412, 2966], "end": [291, 387, 420, 482, 510, 4365]}, "zero_point_energy_to_add_eV": {"barrier": {"H": -0.098, "D": -0.069}, "reverse_barrier": {"H": 0.016, "D": 0.011}, "reaction_energy": {"H": -0.114, "D": -0.08}}}, "rates": {"about": "Estimates as (kT/h) exp(−barrier/kT), with any zero-point term above, and with no entropy or tunnelling. They are for atoms that already lie as at that end, so the supply of a reactant isn't in them. A barrier under 0.15 eV has none, nor has a path with no top between its ends, or an end that is held or that lies over a dip. The isotope ratio is from the harmonic partition functions of the modes above. An error of 0.1 eV is a factor of 18 at 125 °C, and of 6 at 400 °C.", "forward at 125 °C": {"log10_per_second": {"HSE06": 4.4, "HISS": 4.3, "r²SCAN": 5.9, "r²SCAN+rVV10": 6.2, "RPBE": 6.8}, "spread_in_decades": 2.5, "rate_over_that_with_D_for_every_moving_H": 2.3}, "forward at 400 °C": {"log10_per_second": {"HSE06": 8.1, "HISS": 8.0, "r²SCAN": 9.0, "r²SCAN+rVV10": 9.2, "RPBE": 9.5}, "spread_in_decades": 1.5, "rate_over_that_with_D_for_every_moving_H": 1.7}, "reverse at 125 °C": {"log10_per_second": {"HSE06": -9.7, "HISS": -10.8, "r²SCAN": -8.4, "r²SCAN+rVV10": -8.2, "RPBE": -6.9}, "spread_in_decades": 3.9, "rate_over_that_with_D_for_every_moving_H": 1.5}, "reverse at 400 °C": {"log10_per_second": {"HSE06": -0.2, "HISS": -0.9, "r²SCAN": 0.5, "r²SCAN+rVV10": 0.7, "RPBE": 1.4}, "spread_in_decades": 2.3, "rate_over_that_with_D_for_every_moving_H": 1.7}}, "electrons_in_HSE06": {"gap of Si, eV": 1.13, "start": {"iao_charges": {"H238": -0.12, "F239": -0.45, "H240": 0.42, "Si102": 0.69}}, "top": {"iao_charges": {"H238": 0.19, "F239": -0.61, "H240": 0.04, "Si102": 0.82}}, "end": {"iao_charges": {"H238": -0.03, "F239": -0.53, "H240": 0.04, "Si102": 1.11}}}, "ends_in_HSE06": {"start": [{"atom": "H238", "bonds_angstrom": {"Si102": 1.507}}, {"atom": "F239", "bonds_angstrom": {"H240": 0.966, "Hf146": 2.454}, "bond_angles_degrees": [106.7]}, {"atom": "H240", "bonds_angstrom": {"F239": 0.966}}, {"atom": "Si102", "bonds_angstrom": {"H238": 1.507, "O107": 1.646, "Si94": 2.335, "Si93": 2.364}, "bond_angles_degrees": [98.2, 102.9, 110.3, 114.0, 114.9, 115.5]}], "end": [{"atom": "H238", "bonds_angstrom": {"H240": 0.745}}, {"atom": "F239", "bonds_angstrom": {"Si102": 1.6}}, {"atom": "H240", "bonds_angstrom": {"H238": 0.745}}, {"atom": "Si102", "bonds_angstrom": {"F239": 1.6, "O107": 1.648, "Si94": 2.345, "Si93": 2.348}, "bond_angles_degrees": [106.1, 107.0, 108.2, 110.0, 110.9, 114.2]}]}, "near_atoms_in_HSE06_angstrom": {"start": {"H240": [0.18, 0.93, -0.23], "H238": [0.11, -0.31, -0.25], "Si102": [-0.66, -0.61, -1.51], "F239": [0.35, 1.88, -0.16], "O139": [-0.22, -1.8, 1.76], "O107": [-1.7, -1.73, -0.89], "O199": [0.22, 1.11, 2.55], "O227": [2.26, 0.15, 1.61], "O177": [-2.31, 0.33, 1.92], "Hf146": [1.83, 2.19, 1.78], "O108": [2.28, -2.3, -0.14], "Si93": [-1.7, 1.26, -2.53], "Si94": [0.97, -1.5, -2.93], "Hf163": [-1.46, 2.26, 2.35], "Hf236": [0.92, -3.35, 1.17], "O195": [0.33, 3.52, 1.82], "O114": [-2.6, 3.04, 0.39], "Si103": [-3.15, 2.45, -1.03], "Si101": [-2.81, -2.83, -1.44], "O110": [2.81, 2.86, 0.17], "Si99": [3.01, 3.17, -1.39], "Si88": [-0.28, 2.61, -3.92], "Si85": [-3.02, -0.07, -4.02], "Si96": [1.19, 4.01, -2.69], "O115": [-1.31, 4.95, -0.76], "Si104": [-0.18, -5.29, -1.69]}, "top, those over 0.1 Å from the start": {"H240": [0.0, 0.0, 0.0], "H238": [-0.24, -0.7, 0.41], "Si102": [-0.69, -0.51, -1.44], "F239": [0.85, 1.55, -0.24], "O139": [-0.25, -1.77, 1.63], "O227": [2.3, 0.1, 1.69], "Hf146": [1.75, 2.12, 1.55], "Si93": [-1.68, 1.34, -2.48], "Si94": [0.99, -1.4, -2.83], "O195": [0.27, 3.47, 1.74], "O110": [2.96, 3.05, 0.24], "Si99": [3.05, 3.26, -1.35]}, "end, those over 0.1 Å from the start": {"H240": [-0.2, 2.93, -0.5], "H238": [0.08, 2.32, -0.83], "Si102": [-0.65, -0.46, -1.48], "F239": [0.13, 0.15, -0.22], "O107": [-1.66, -1.61, -0.88], "O195": [0.29, 3.43, 1.77], "O110": [2.6, 2.72, 0.1]}}, "other_routes_in_r²SCAN": ["Its top lies 0.23 eV over the given one's.", "Its top lies 0.16 eV over the given one's."], "run_times": ["r²SCAN relaxation in our DFT code (237 atoms): 120 s on 16 vCPUs (AMD EPYC).", "r²SCAN single point with a search for lower states in our DFT code, 4 runs (237 to 239 atoms): 243 to 606 s each on 16 vCPUs (AMD EPYC, Intel Xeon 6975P-C, Intel Xeon Platinum 8488C).", "sketches of the reaction's routes from a model of springs, 2 runs: 4 to 5 s each on 2 vCPUs (Intel Xeon).", "searches for saddles and their ends with a learned potential, and not DFT, 2 runs (239 atoms): 55 to 61 s each on one shared H100.", "r²SCAN single point in our DFT code, 11 runs (239 atoms): 49 to 198 s each on 16 vCPUs (AMD EPYC, Intel Xeon).", "r²SCAN relaxation of a reaction's end in our DFT code, 19 runs (237 to 239 atoms): 116 to 462 s each on 16 vCPUs (AMD EPYC, Intel Xeon).", "r²SCAN elastic band in our DFT code, 7 runs (239 atoms): 1,314 to 7,253 s each on 16 vCPUs (AMD EPYC, Intel Xeon).", "r²SCAN single point with a search for lower states in our DFT code (237 atoms): 17 s on one H100.", "HSE06 relaxation in our DFT code (237 atoms): 712 s on 16 vCPUs (AMD EPYC).", "HSE06 single point with a search for lower states in our DFT code (237 atoms): 1,194 s on 32 vCPUs (AMD EPYC).", "HSE06 relaxation of a reaction's end in our DFT code, 3 runs (237 to 239 atoms): 1,029 to 1,138 s each on 16 vCPUs (Intel Xeon, Intel Xeon 6975P-C).", "HSE06 elastic band in our DFT code (239 atoms): 13,758 s on 32 vCPUs (Intel Xeon).", "HSE06 single point with a search for lower states in our DFT code, 4 runs (237 to 239 atoms): 62 to 64 s each on one H100.", "HISS single point with a search for lower states in our DFT code, 4 runs (237 to 239 atoms): 79 to 85 s each on one H100.", "HISS single point with a search for lower states in our DFT code (237 atoms): 1,365 s on 32 vCPUs (AMD EPYC).", "RPBE single point with a search for lower states in our DFT code, 4 runs (237 to 239 atoms): 152 to 372 s each on 16 vCPUs (AMD EPYC, Intel Xeon).", "RPBE single point with a search for lower states in our DFT code (237 atoms): 12 s on one H100.", "r²SCAN+rVV10 single point with a search for lower states in our DFT code, 4 runs (237 to 239 atoms): 172 to 354 s each on 16 vCPUs (AMD EPYC, Intel Xeon, Intel Xeon 6975P-C, Intel Xeon Platinum 8488C).", "r²SCAN+rVV10 single point with a search for lower states in our DFT code (237 atoms): 13 s on one H100.", "r²SCAN displacements of hydrogen in our DFT code, 3 runs (239 atoms): 523 to 921 s each on 16 vCPUs (Intel Xeon).", "search of the reaction's routes with the learned potential PET-MAD (239 atoms): 667 s on 16 vCPUs (AMD EPYC)."]}